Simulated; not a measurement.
{"material": "amorphous Ti₆₃Nb₃₀Ta₇ oxide", "nominal_atomic_percent": {"Nb": 9.42, "O": 68.6, "Ta": 2.2, "Ti": 19.78}, "how_its_cells_were_made": "The learned potential PET-MAD-S 1.6 cooled 6 melts of about 102 atoms (starting temperature 3200 to 3700 K) at 70 to 81 K/ps, with its pressure corrected to DFT's, to 45% of their starting temperature, and then to 300 K in a few ps. VASP, in r²SCAN+rVV10 without spin, then relaxed each glass's atoms and volume at 0 K. Springs kept the hot anions from pairing. So fast a quench leaves more disorder than a real glass has, and the composition may really crystallise or unmix.", "cell": "Number 1 of 6. One cell's values scatter about the glass's.", "atoms_in_the_cell": {"Nb": 10, "O": 70, "Ta": 2, "Ti": 20}, "structure": {"method": "A learned potential's quench, last relaxed in r²SCAN+rVV10 by our DFT code.", "cubic_cell_side_angstrom": 10.668, "positions_angstrom": {"Nb": [[4.12, 4.13, 7.6], [5.52, 9.05, 1.8], [7.08, 0.1, 9.84], [9.01, 8.61, 6.0], [2.87, 0.69, 7.4], [1.44, 8.07, 7.61], [10.56, 8.44, 3.38], [0.5, 3.31, 7.97], [4.46, 7.0, 9.78], [7.84, 7.32, 0.75]], "O": [[3.21, 0.29, 9.46], [7.69, 1.75, 6.65], [6.95, 9.05, 0.31], [10.09, 8.36, 7.73], [7.56, 4.27, 9.6], [10.35, 10.14, 2.51], [9.02, 10.31, 9.71], [2.84, 2.96, 3.9], [1.4, 9.99, 7.31], [5.92, 3.59, 7.42], [4.05, 8.06, 2.63], [3.01, 10.65, 1.25], [7.17, 1.83, 9.22], [10.64, 2.92, 6.16], [2.86, 6.6, 0.44], [3.4, 10.27, 4.23], [6.7, 7.77, 2.36], [3.08, 6.32, 4.09], [0.1, 0.93, 0.65], [8.65, 6.68, 6.67], [3.9, 5.2, 9.08], [7.92, 4.17, 6.17], [0.7, 6.67, 9.15], [2.25, 1.44, 5.7], [4.35, 8.73, 0.1], [4.08, 10.07, 6.98], [0.77, 9.8, 9.62], [7.92, 5.6, 1.51], [3.43, 2.92, 0.55], [1.26, 8.66, 0.96], [5.03, 1.52, 5.61], [5.49, 3.88, 4.56], [9.52, 10.61, 6.8], [0.68, 6.38, 6.69], [4.6, 1.9, 2.66], [9.56, 2.15, 8.5], [6.5, 3.05, 1.46], [5.25, 7.42, 8.1], [2.11, 4.15, 6.94], [8.18, 0.89, 1.62], [6.15, 10.04, 8.53], [1.99, 4.87, 1.92], [1.42, 3.99, 9.5], [8.52, 6.97, 9.62], [2.57, 7.76, 6.13], [10.48, 5.29, 0.64], [5.67, 0.56, 0.55], [0.12, 9.03, 5.13], [9.08, 7.46, 4.34], [8.39, 10.01, 4.62], [0.48, 6.59, 2.75], [7.41, 1.89, 4.09], [4.59, 5.06, 2.49], [3.67, 2.34, 8.0], [5.95, 6.59, 0.0], [6.67, 6.16, 4.53], [9.38, 8.21, 1.35], [7.3, 8.93, 6.63], [0.67, 2.81, 2.71], [1.8, 8.38, 3.43], [4.04, 5.33, 6.08], [2.8, 8.17, 8.92], [1.14, 1.52, 8.3], [9.31, 3.26, 1.55], [9.64, 4.57, 8.14], [1.02, 4.61, 4.5], [5.04, 8.16, 5.32], [5.94, 10.38, 2.98], [9.24, 4.81, 3.74], [10.22, 1.4, 4.2]], "Ta": [[7.97, 3.26, 8.04], [10.64, 4.62, 2.48]], "Ti": [[6.46, 2.68, 5.54], [1.38, 5.5, 10.47], [2.42, 6.83, 2.37], [8.29, 5.65, 5.06], [2.02, 5.63, 5.68], [3.45, 8.51, 4.52], [8.8, 0.9, 5.28], [10.39, 0.22, 8.39], [4.99, 5.55, 4.29], [3.89, 1.18, 0.29], [1.02, 2.64, 4.68], [3.57, 3.61, 2.25], [6.62, 1.42, 2.39], [10.38, 9.74, 0.55], [7.8, 3.98, 0.74], [9.62, 6.52, 8.3], [2.53, 9.42, 10.53], [3.83, 1.35, 4.29], [9.96, 1.46, 2.15], [5.53, 8.82, 7.0]]}}, "density": {"method": "The volume that VASP's r²SCAN+rVV10 gave after the learned potential's quench.", "known_error": "It was 4% from the measured density (root mean square) in 45 oxide glasses and dense films.", "g_per_cm3": 4.61}, "thermal_conductivity": {"method": "Calculated by the harmonic theory of Allen and Feldman, in r²SCAN+rVV10 without spin, by our plane-wave PAW DFT code. That relaxed the cell's atoms again at its volume, to 0.003 eV/Å, and found its force constants by perturbation theory, at 500 eV and Γ. They were interpolated to 4×4×4 wavevectors, with the long-ranged forces of the Born charges. A mode's diffusivity sums its couplings to the others by the heat flux, and we gave that sum's delta function a Gaussian's standard deviation of 1.2 meV, which is four spacings of the lower half of the modes. The modes have Bose–Einstein statistics, and the structure is frozen at every temperature. Anharmonicity, the long free paths of sound waves, any electrons' heat and a film's interfaces are left out.", "known_error": "It usually reads low, and it failed its check on films. For about 55 bulk oxide glasses at room temperature, it gave a median 0.8 of the measured value, and 0.65 to 1.1 for eight in ten. About a quarter of those were measured as diffusivities, which we multiplied by our own heat capacities. For 19 oxide and nitride films the median was 0.8 too, but that range was 0.5 to 1.6, and it predicted the changes between one laboratory's films no better than assuming none. In–Zn and In–Ga–Zn oxides read 0.45 to 0.75, and no oxide of Hf or Zr could be checked. Other temperatures are nearly unchecked, and the cold values can be much lower still, as Si₃N₄'s was at 100 K.", "at_300_k_w_per_m_k": 1.05, "along_x_y_and_z_at_300_k_w_per_m_k": [1.06, 1.05, 1.03], "by_temperature_w_per_m_k": {"100 K": 0.487, "150 K": 0.7, "200 K": 0.854, "250 K": 0.966, "300 K": 1.05, "400 K": 1.15, "500 K": 1.21, "600 K": 1.25}}, "dielectric_response": {"method": "Perturbation theory in r²SCAN+rVV10 by our DFT code, on a shifted 2×2×2 mesh, with the ions' part from the harmonic modes at Γ. One soft mode can dominate that part in a cell.", "known_error": "These weren't themselves checked against measurements. In 356 oxide cells both constants were a median 2% above those of a method in VASP, whose static constant erred by about 25% against measured oxides. That one was 1.6 to 1.8 times too high for five of nine films with much La or Zr, and only 0.4 to 0.6 of the four highest measured constants, those of Nb₂O₅, SrTa₂O₆, LaLuO₃ and a bismuth borate.", "electronic_dielectric_constant": 5.42, "static_dielectric_constant": 26.0, "mean_born_charges_e": {"Nb": 6.57, "O": -2.63, "Ta": 7.01, "Ti": 5.23}}, "run_times": ["r²SCAN+rVV10 relaxation, perturbation theory with a field and Allen–Feldman sums in our DFT code (102 atoms): 639 s on 16 vCPUs (AMD EPYC)."]}